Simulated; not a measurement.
{"formula": "V2WPt8", "space_group": "C2/m", "property": "plasma frequency and Fermi velocity", "method": {"name": "r²SCAN", "program": "The DFT code and BoltzTraP2 26.3.1", "known_error": "In our tests on 28 metals, its plasma frequencies missed the measured ones by 13% in the median and were mostly too high, most of all in the magnets Fe and FeSn, at 1.7 and 2.6 times the measured."}, "notes": ["BoltzTraP2 interpolated the bands from 3726 irreducible k-points. The sums over the Fermi surface are at 300 K, without spin–orbit coupling. The plasma frequency is Drude's, unscreened. All electrons are taken to have one mean free path λ, which isn't calculated. Correlations that make electrons heavier are left out.", "These are the figures of the magnetic order that is given, and can change much with that order.", "The remaining notes are on the crystal's structure and ground state.", "r²SCAN can give a metal moments that are too large, or that the real one lacks, and can choose the wrong order."], "values": {"plasma_frequency_eV": 2.34, "rms_fermi_velocity_1e5_m_per_s": 2.16, "resistivity_times_mean_free_path_1e-16_ohm_m2": 21.9, "lowest_plasma_frequency_eV": 1.66, "highest_plasma_frequency_eV": 2.92, "resistivity_times_mean_free_path_along_best_axis_1e-16_ohm_m2": 14.3, "resistivity_times_mean_free_path_along_worst_axis_1e-16_ohm_m2": 40.3}, "structure": {"cell": {"a": 14.082, "b": 3.906, "c": 6.227, "beta": 106.5}, "sites": [["V", "4i", 0.2796, 0, 0.3608], ["W", "2a", 0, 0, 0], ["Pt", "4i", 0.1009, 0, 0.4484], ["Pt", "4i", 0.1813, 0, 0.9143], ["Pt", "4i", 0.3614, 0, 0.8114], ["Pt", "4i", 0.4549, 0, 0.2679]], "relaxed_in": "r²SCAN", "starting_structure": "a calculated one from the Alexandria database"}, "ground_state": {"method": "r²SCAN", "program": "dft", "energy_above_hull_meV_per_atom": 42, "magnetic_order": "antiferromagnetic"}, "notes_on_the_results": {"notes": ["The plasma frequency is 2.92 eV along b, 2.25 at 11° from c and 1.66 at 11° from the normal to the bc plane, with a root mean square of 2.34. On their own k-mesh, these sums have 0.67 states per eV and atom at the Fermi level.", "The resistivity times λ is 14.3 × 10⁻¹⁶ Ω m² along b, 23.5 at 5° from c and 40.3 at 5° from the normal to the bc plane, with a harmonic mean of 21.9."]}, "run_times": {"this_property": ["r²SCAN single point with band energies, 30 runs (22 atoms, 294 k-points, spin-polarised): from 82 s (bands at 244 k-points) to 6.0 min (bands at 286 k-points) on 16 vCPUs, summing to 1.7 h.", "BoltzTraP2, band interpolation and Boltzmann transport, 4 runs (22 atoms): from 6 s (26 bands, 72 irreducible k-points) to 18 s (28 bands, 1,332 irreducible k-points) on 4 vCPUs (AMD EPYC), summing to 38 s.", "BoltzTraP2, band interpolation and Boltzmann transport (22 atoms, 28 bands, 3,726 irreducible k-points): 44 s on 32 vCPUs (AMD EPYC).", "Together these used 28 vCPU-hours."]}}